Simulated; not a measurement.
{"formula": "Y2Ru3Ga4", "space_group": "Fmmm", "property": "altermagnetism and spin splitting", "method": {"name": "r²SCAN", "program": "dft", "known_error": "Its classing of a given order agreed with a second analysis for all 137 antiferromagnets in our tests, so it is as sure as the calculated order and structure."}, "notes": ["The remaining notes are on the crystal's structure and ground state.", "r²SCAN can give a metal moments that are too large, or that the real one lacks, and can choose the wrong order."], "caution": "The crystal's structure or ground state is in some doubt; see the notes after the results.", "structure": {"cell": {"a": 5.351, "b": 9.403, "c": 12.848}, "sites": [["Y", "8i", 0, 0, 0.3729], ["Ru", "4a", 0, 0, 0], ["Ru", "8e", 0.25, 0.25, 0], ["Ga", "16m", 0, 0.1728, 0.1633]], "relaxed_in": "r²SCAN", "starting_structure": "a calculated one from the Alexandria database"}, "values": {"is_altermagnet": false, "largest_spin_moment_within_a_sphere_μB": 0.93}, "ground_state": {"method": "r²SCAN", "program": "dft", "energy_above_hull_meV_per_atom": 114, "magnetic_order": "antiferromagnetic", "kind_of_order_is_decided_in_this_method": false}, "notes_on_the_results": {"notes": ["In the calculated order, spins are parallel out to 5.41 Å, and opposed in all of the Ru2–Ru2 pairs at 6.42 Å and in all of the Ru1–Ru1 pairs at 6.96 Å. An element's sites are numbered as they come in the structure. The real crystal's pattern can be another.", "It isn't an altermagnet, since a translation takes one spin's atoms to the other's, which makes the two spins' bands the same at every k-point. None of the orders that were searched is one.", "The remaining notes are on the crystal's structure and ground state.", "The magnetic order is undecided, since the lowest states are too close to rank with confidence.", "The ground state leaves out spin–orbit coupling, which is strong on Ru, and can change or remove the moments, and with them the order and any gap."]}}